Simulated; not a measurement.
{"series": "the Si vacancy in a stack of HfO₂/SiO₂ on Si(110), by its depth at interface 4, the lower (110) face of Si under SiO₂", "what_changes": "its depth, and with it the local bonds and strain, and the potential of any built-in field, which in a glass is an accident of this small cell", "about": "These values are gathered from the members' own records, and the series may have further members that aren't given here. A pair of members is compared in the methods that have both. The methods disagree on it if two put it in opposite orders, each by more than any stated margin, and it's otherwise too close to tell if one is within that margin. Signs are counted likewise. A percentage is null where the mean size is within the margin. Agreement between methods doesn't show that they're right.", "quantities": [{"quantity": "the level +2/+1, in eV over the valence edge of Si", "methods_and_checks": ["Plane-wave PAW DFT, with waves that fade out about a cutoff of 510 eV and end at 561, the one k-point (¼, ¼, ¼) and 0.01 eV of Gaussian smearing. The meta-GGA r²SCAN and the screened hybrid HSE06 each relaxed all the atoms, at a fixed lattice. Each cell is a periodic stack of 200 to 350 atoms or so, and a charge's images are corrected for in a model of layered dielectrics. Each charge has the lowest form that a search found near that site with the charge kept at the defect. Where a level lies outside the stack's gap, one of its charges is only metastable, and may lie several eV over a form that gives its carrier to the bands. A layer's band edges are calculated apart, in the same functional on a k-mesh, and lined up by the potential at its inner atoms. They are the bulk material's, and lack a thin layer's confinement, though a monolayer's are those of the lone sheet. A crystal's have r²SCAN's shift from spin–orbit coupling, which nothing else has, and a glass's lie in the tails of its bands. Against 10 measured levels of dangling bonds at Si and SiC under SiO₂, HSE06 was 0.58 eV off on average (28% of the gap). That failed our check, as it did no better between like cases than predicting no change. On Si its +1/0 levels were on average 0.31 eV too low (28%), and its 0/−1 levels 0.13 eV too high (12%). On SiC those of a C adatom over a second-layer C, which may not be the measured centre, were 2.01 eV too high (62%). Against 46 measured levels of main-group defects in bulk crystals, placed in the middle of such stacks' channels, HSE06 gave a value for 43, and was 0.13 eV off on average (7% of the gap). That missed our marks, but beat predicting no change between like cases. Against 24 measured levels of transition metals placed likewise, HSE06 was 0.18 eV off on average (13% of the gap). That passed our check. Against 9 measured levels in insulators, which are less surely assigned, HSE06 gave a value for 7, and was 0.54 eV off on average (8% of the insulator's calculated gap), mostly too low. That missed our marks, but beat predicting no change between like cases. Against 36 measured valence offsets at insulators, HSE06 was 0.73 eV off on average (36% of their size), mostly too low. That missed our marks, but beat predicting no change between like cases. HSE06's isotropic hyperfine couplings were a median of 22% from 9 measured ones. That missed our marks, but beat predicting no change between like cases."], "members": [{"member": "0.6 Å into the Si from interface 4, the lower (110) face of Si under SiO₂ (at Si6, which was bonded to three Si and one O)", "note": "In HSE06 these two charges are never the lowest together. In HSE06's charge 0 and −2 a neighbouring Si has moved into the vacant site and left its own, which makes another defect. So a level between such a charge and another joins two different defects. In HSE06 these atoms have left their sites in the clean stack, by up to 2.6 Å: in charge +2 and +1, O114 and Si141; in charge 0, O168; in charge −1 and −2, O114. The energies and levels of such a charge include that rearrangement. A cell of twice the area moves HSE06's energy of charge +2 by +0.16 eV and −2 by -0.16 eV, so the values aren't converged to better than that.", "HSE06": 0.31, "HISS": 0.41, "TASK": 0.04, "r²SCAN": 0.04}, {"member": "2.7 Å into the Si from interface 4, the lower (110) face of Si under SiO₂ (at Si13, which was bonded to four Si)", "note": "In r²SCAN charge +2 lies 0.45 eV lower, by its relaxation alone, once the defect has moved to a site nearby, which isn't counted here. In r²SCAN charge +1 lies 0.50 eV lower, by its relaxation alone, once the defect has moved to a site nearby, which isn't counted here. In r²SCAN charge 0 lies 0.52 eV lower, by its relaxation alone, once the defect has moved to a site nearby, which isn't counted here. In charge +1 the atoms ended in different forms in HSE06 and r²SCAN, so part of their difference is one of structure. A cell of twice the area moves HSE06's energy of charge +2 by +0.20 eV, so the values aren't converged to better than that.", "HSE06": -0.08, "HISS": 0.01, "TASK": -0.35, "r²SCAN": -0.29}, {"member": "4.4 Å into the Si from interface 4, the lower (110) face of Si under SiO₂ (at Si27, which was bonded to four Si)", "note": "In r²SCAN charge 0 lies 0.17 eV lower, by its relaxation alone, once the defect has moved to a site nearby, which isn't counted here.", "HSE06": -0.38, "HISS": -0.33, "TASK": -0.61}, {"member": "6.5 Å into the Si from interface 4, the lower (110) face of Si under SiO₂ (at Si37, which was bonded to four Si)", "note": "In r²SCAN charge +2 lies 0.32 eV lower, by its relaxation alone, once the defect has moved to a site nearby, which isn't counted here. In r²SCAN charge +1 lies 0.39 eV lower, by its relaxation alone, once the defect has moved to a site nearby, which isn't counted here. In r²SCAN charge −1 lies 0.81 eV lower, by its relaxation alone, once the defect has moved to a site nearby, which isn't counted here. In r²SCAN charge −2 lies 0.62 eV lower, by its relaxation alone, once the defect has moved to a site nearby, which isn't counted here.", "HSE06": -0.17, "HISS": -0.08, "TASK": -0.47, "r²SCAN": -0.31}], "agreement": {"margin": 0.05, "HISS against HSE06": {"on_each_member's_sign": {"agree": 3, "disagree": 0, "too_close_to_tell": 1}, "on_each_pair's_order": {"agree": 6, "disagree": 0}, "mean_difference": 0.0825, "mean_absolute_difference_as_percent_of_the_mean_size": 35.1, "mean_absolute_difference_in_changes_between_members_as_percent_of_their_mean_size": 6.9}, "TASK against HSE06": {"on_each_member's_sign": {"agree": 3, "disagree": 0, "too_close_to_tell": 1}, "on_each_pair's_order": {"agree": 6, "disagree": 0}, "mean_difference": -0.267, "mean_absolute_difference_as_percent_of_the_mean_size": 113.8, "mean_absolute_difference_in_changes_between_members_as_percent_of_their_mean_size": 9.7}, "r²SCAN against HSE06": {"on_each_member's_sign": {"agree": 2, "disagree": 0, "too_close_to_tell": 1}, "on_each_pair's_order": {"agree": 2, "disagree": 0, "too_close_to_tell": 1}, "mean_difference": -0.207, "mean_absolute_difference_as_percent_of_the_mean_size": 110.7, "mean_absolute_difference_in_changes_between_members_as_percent_of_their_mean_size": 27.1}}}, {"quantity": "the level +1/0, in eV over the valence edge of Si", "methods_and_checks": ["Plane-wave PAW DFT, with waves that fade out about a cutoff of 510 eV and end at 561, the one k-point (¼, ¼, ¼) and 0.01 eV of Gaussian smearing. The meta-GGA r²SCAN and the screened hybrid HSE06 each relaxed all the atoms, at a fixed lattice. Each cell is a periodic stack of 200 to 350 atoms or so, and a charge's images are corrected for in a model of layered dielectrics. Each charge has the lowest form that a search found near that site with the charge kept at the defect. Where a level lies outside the stack's gap, one of its charges is only metastable, and may lie several eV over a form that gives its carrier to the bands. A layer's band edges are calculated apart, in the same functional on a k-mesh, and lined up by the potential at its inner atoms. They are the bulk material's, and lack a thin layer's confinement, though a monolayer's are those of the lone sheet. A crystal's have r²SCAN's shift from spin–orbit coupling, which nothing else has, and a glass's lie in the tails of its bands. Against 10 measured levels of dangling bonds at Si and SiC under SiO₂, HSE06 was 0.58 eV off on average (28% of the gap). That failed our check, as it did no better between like cases than predicting no change. On Si its +1/0 levels were on average 0.31 eV too low (28%), and its 0/−1 levels 0.13 eV too high (12%). On SiC those of a C adatom over a second-layer C, which may not be the measured centre, were 2.01 eV too high (62%). Against 46 measured levels of main-group defects in bulk crystals, placed in the middle of such stacks' channels, HSE06 gave a value for 43, and was 0.13 eV off on average (7% of the gap). That missed our marks, but beat predicting no change between like cases. Against 24 measured levels of transition metals placed likewise, HSE06 was 0.18 eV off on average (13% of the gap). That passed our check. Against 9 measured levels in insulators, which are less surely assigned, HSE06 gave a value for 7, and was 0.54 eV off on average (8% of the insulator's calculated gap), mostly too low. That missed our marks, but beat predicting no change between like cases. Against 36 measured valence offsets at insulators, HSE06 was 0.73 eV off on average (36% of their size), mostly too low. That missed our marks, but beat predicting no change between like cases. HSE06's isotropic hyperfine couplings were a median of 22% from 9 measured ones. That missed our marks, but beat predicting no change between like cases."], "members": [{"member": "0.6 Å into the Si from interface 4, the lower (110) face of Si under SiO₂ (at Si6, which was bonded to three Si and one O)", "note": "In HSE06 these two charges are never the lowest together. In HSE06's charge 0 and −2 a neighbouring Si has moved into the vacant site and left its own, which makes another defect. So a level between such a charge and another joins two different defects. In HSE06 these atoms have left their sites in the clean stack, by up to 2.6 Å: in charge +2 and +1, O114 and Si141; in charge 0, O168; in charge −1 and −2, O114. The energies and levels of such a charge include that rearrangement. A cell of twice the area moves HSE06's energy of charge +2 by +0.16 eV and −2 by -0.16 eV, so the values aren't converged to better than that.", "HSE06": -0.5, "HISS": -0.27, "TASK": -0.29, "r²SCAN": -0.62}, {"member": "2.7 Å into the Si from interface 4, the lower (110) face of Si under SiO₂ (at Si13, which was bonded to four Si)", "note": "In r²SCAN charge +2 lies 0.45 eV lower, by its relaxation alone, once the defect has moved to a site nearby, which isn't counted here. In r²SCAN charge +1 lies 0.50 eV lower, by its relaxation alone, once the defect has moved to a site nearby, which isn't counted here. In r²SCAN charge 0 lies 0.52 eV lower, by its relaxation alone, once the defect has moved to a site nearby, which isn't counted here. In charge +1 the atoms ended in different forms in HSE06 and r²SCAN, so part of their difference is one of structure. A cell of twice the area moves HSE06's energy of charge +2 by +0.20 eV, so the values aren't converged to better than that.", "HSE06": 0.14, "HISS": 0.4, "TASK": -0.33, "r²SCAN": -0.12}, {"member": "4.4 Å into the Si from interface 4, the lower (110) face of Si under SiO₂ (at Si27, which was bonded to four Si)", "note": "In r²SCAN charge 0 lies 0.17 eV lower, by its relaxation alone, once the defect has moved to a site nearby, which isn't counted here.", "HSE06": 0.09, "HISS": 0.2, "TASK": -0.15, "r²SCAN": -0.08}, {"member": "6.5 Å into the Si from interface 4, the lower (110) face of Si under SiO₂ (at Si37, which was bonded to four Si)", "note": "In r²SCAN charge +2 lies 0.32 eV lower, by its relaxation alone, once the defect has moved to a site nearby, which isn't counted here. In r²SCAN charge +1 lies 0.39 eV lower, by its relaxation alone, once the defect has moved to a site nearby, which isn't counted here. In r²SCAN charge −1 lies 0.81 eV lower, by its relaxation alone, once the defect has moved to a site nearby, which isn't counted here. In r²SCAN charge −2 lies 0.62 eV lower, by its relaxation alone, once the defect has moved to a site nearby, which isn't counted here.", "HSE06": 0.05, "HISS": 0.36, "TASK": -0.21, "r²SCAN": -0.06}], "agreement": {"margin": 0.05, "HISS against HSE06": {"on_each_member's_sign": {"agree": 3, "disagree": 0, "too_close_to_tell": 1}, "on_each_pair's_order": {"agree": 3, "disagree": 0, "too_close_to_tell": 3}, "mean_difference": 0.228, "mean_absolute_difference_as_percent_of_the_mean_size": 116.7, "mean_absolute_difference_in_changes_between_members_as_percent_of_their_mean_size": 32.1}, "TASK against HSE06": {"on_each_member's_sign": {"agree": 1, "disagree": 2, "too_close_to_tell": 1}, "on_each_pair's_order": {"agree": 2, "disagree": 1, "too_close_to_tell": 3}, "mean_difference": -0.19, "mean_absolute_difference_as_percent_of_the_mean_size": 151.3, "mean_absolute_difference_in_changes_between_members_as_percent_of_their_mean_size": 105.1}, "r²SCAN against HSE06": {"on_each_member's_sign": {"agree": 1, "disagree": 2, "too_close_to_tell": 1}, "on_each_pair's_order": {"agree": 3, "disagree": 1, "too_close_to_tell": 2}, "mean_difference": -0.165, "mean_absolute_difference_as_percent_of_the_mean_size": 84.6, "mean_absolute_difference_in_changes_between_members_as_percent_of_their_mean_size": 25.5}}}, {"quantity": "the level 0/−1, in eV over the valence edge of Si", "methods_and_checks": ["Plane-wave PAW DFT, with waves that fade out about a cutoff of 510 eV and end at 561, the one k-point (¼, ¼, ¼) and 0.01 eV of Gaussian smearing. The meta-GGA r²SCAN and the screened hybrid HSE06 each relaxed all the atoms, at a fixed lattice. Each cell is a periodic stack of 200 to 350 atoms or so, and a charge's images are corrected for in a model of layered dielectrics. Each charge has the lowest form that a search found near that site with the charge kept at the defect. Where a level lies outside the stack's gap, one of its charges is only metastable, and may lie several eV over a form that gives its carrier to the bands. A layer's band edges are calculated apart, in the same functional on a k-mesh, and lined up by the potential at its inner atoms. They are the bulk material's, and lack a thin layer's confinement, though a monolayer's are those of the lone sheet. A crystal's have r²SCAN's shift from spin–orbit coupling, which nothing else has, and a glass's lie in the tails of its bands. Against 10 measured levels of dangling bonds at Si and SiC under SiO₂, HSE06 was 0.58 eV off on average (28% of the gap). That failed our check, as it did no better between like cases than predicting no change. On Si its +1/0 levels were on average 0.31 eV too low (28%), and its 0/−1 levels 0.13 eV too high (12%). On SiC those of a C adatom over a second-layer C, which may not be the measured centre, were 2.01 eV too high (62%). Against 46 measured levels of main-group defects in bulk crystals, placed in the middle of such stacks' channels, HSE06 gave a value for 43, and was 0.13 eV off on average (7% of the gap). That missed our marks, but beat predicting no change between like cases. Against 24 measured levels of transition metals placed likewise, HSE06 was 0.18 eV off on average (13% of the gap). That passed our check. Against 9 measured levels in insulators, which are less surely assigned, HSE06 gave a value for 7, and was 0.54 eV off on average (8% of the insulator's calculated gap), mostly too low. That missed our marks, but beat predicting no change between like cases. Against 36 measured valence offsets at insulators, HSE06 was 0.73 eV off on average (36% of their size), mostly too low. That missed our marks, but beat predicting no change between like cases. HSE06's isotropic hyperfine couplings were a median of 22% from 9 measured ones. That missed our marks, but beat predicting no change between like cases."], "members": [{"member": "0.6 Å into the Si from interface 4, the lower (110) face of Si under SiO₂ (at Si6, which was bonded to three Si and one O)", "note": "In HSE06 these two charges are never the lowest together. In HSE06's charge 0 and −2 a neighbouring Si has moved into the vacant site and left its own, which makes another defect. So a level between such a charge and another joins two different defects. In HSE06 these atoms have left their sites in the clean stack, by up to 2.6 Å: in charge +2 and +1, O114 and Si141; in charge 0, O168; in charge −1 and −2, O114. The energies and levels of such a charge include that rearrangement. A cell of twice the area moves HSE06's energy of charge +2 by +0.16 eV and −2 by -0.16 eV, so the values aren't converged to better than that.", "HSE06": 1.87, "HISS": 2.18, "TASK": 1.24, "r²SCAN": 1.43}, {"member": "2.7 Å into the Si from interface 4, the lower (110) face of Si under SiO₂ (at Si13, which was bonded to four Si)", "note": "In r²SCAN charge +2 lies 0.45 eV lower, by its relaxation alone, once the defect has moved to a site nearby, which isn't counted here. In r²SCAN charge +1 lies 0.50 eV lower, by its relaxation alone, once the defect has moved to a site nearby, which isn't counted here. In r²SCAN charge 0 lies 0.52 eV lower, by its relaxation alone, once the defect has moved to a site nearby, which isn't counted here. In charge +1 the atoms ended in different forms in HSE06 and r²SCAN, so part of their difference is one of structure. A cell of twice the area moves HSE06's energy of charge +2 by +0.20 eV, so the values aren't converged to better than that.", "HSE06": 0.68, "HISS": 0.94, "TASK": 0.51, "r²SCAN": 0.48}, {"member": "4.4 Å into the Si from interface 4, the lower (110) face of Si under SiO₂ (at Si27, which was bonded to four Si)", "note": "In r²SCAN charge 0 lies 0.17 eV lower, by its relaxation alone, once the defect has moved to a site nearby, which isn't counted here.", "HSE06": 0.71, "HISS": 1.07, "TASK": 0.5, "r²SCAN": 0.49}, {"member": "6.5 Å into the Si from interface 4, the lower (110) face of Si under SiO₂ (at Si37, which was bonded to four Si)", "note": "In r²SCAN charge +2 lies 0.32 eV lower, by its relaxation alone, once the defect has moved to a site nearby, which isn't counted here. In r²SCAN charge +1 lies 0.39 eV lower, by its relaxation alone, once the defect has moved to a site nearby, which isn't counted here. In r²SCAN charge −1 lies 0.81 eV lower, by its relaxation alone, once the defect has moved to a site nearby, which isn't counted here. In r²SCAN charge −2 lies 0.62 eV lower, by its relaxation alone, once the defect has moved to a site nearby, which isn't counted here.", "HSE06": 0.7, "HISS": 0.91, "TASK": 0.54, "r²SCAN": 0.45}], "agreement": {"margin": 0.05, "HISS against HSE06": {"on_each_member's_sign": {"agree": 4, "disagree": 0}, "on_each_pair's_order": {"agree": 3, "disagree": 0, "too_close_to_tell": 3}, "mean_difference": 0.285, "mean_absolute_difference_as_percent_of_the_mean_size": 28.8, "mean_absolute_difference_in_changes_between_members_as_percent_of_their_mean_size": 14.0}, "TASK against HSE06": {"on_each_member's_sign": {"agree": 4, "disagree": 0}, "on_each_pair's_order": {"agree": 3, "disagree": 0, "too_close_to_tell": 3}, "mean_difference": -0.292, "mean_absolute_difference_as_percent_of_the_mean_size": 29.5, "mean_absolute_difference_in_changes_between_members_as_percent_of_their_mean_size": 40.5}, "r²SCAN against HSE06": {"on_each_member's_sign": {"agree": 4, "disagree": 0}, "on_each_pair's_order": {"agree": 3, "disagree": 0, "too_close_to_tell": 3}, "mean_difference": -0.278, "mean_absolute_difference_as_percent_of_the_mean_size": 28.0, "mean_absolute_difference_in_changes_between_members_as_percent_of_their_mean_size": 20.9}}}, {"quantity": "the level −1/−2, in eV over the valence edge of Si", "methods_and_checks": ["Plane-wave PAW DFT, with waves that fade out about a cutoff of 510 eV and end at 561, the one k-point (¼, ¼, ¼) and 0.01 eV of Gaussian smearing. The meta-GGA r²SCAN and the screened hybrid HSE06 each relaxed all the atoms, at a fixed lattice. Each cell is a periodic stack of 200 to 350 atoms or so, and a charge's images are corrected for in a model of layered dielectrics. Each charge has the lowest form that a search found near that site with the charge kept at the defect. Where a level lies outside the stack's gap, one of its charges is only metastable, and may lie several eV over a form that gives its carrier to the bands. A layer's band edges are calculated apart, in the same functional on a k-mesh, and lined up by the potential at its inner atoms. They are the bulk material's, and lack a thin layer's confinement, though a monolayer's are those of the lone sheet. A crystal's have r²SCAN's shift from spin–orbit coupling, which nothing else has, and a glass's lie in the tails of its bands. Against 10 measured levels of dangling bonds at Si and SiC under SiO₂, HSE06 was 0.58 eV off on average (28% of the gap). That failed our check, as it did no better between like cases than predicting no change. On Si its +1/0 levels were on average 0.31 eV too low (28%), and its 0/−1 levels 0.13 eV too high (12%). On SiC those of a C adatom over a second-layer C, which may not be the measured centre, were 2.01 eV too high (62%). Against 46 measured levels of main-group defects in bulk crystals, placed in the middle of such stacks' channels, HSE06 gave a value for 43, and was 0.13 eV off on average (7% of the gap). That missed our marks, but beat predicting no change between like cases. Against 24 measured levels of transition metals placed likewise, HSE06 was 0.18 eV off on average (13% of the gap). That passed our check. Against 9 measured levels in insulators, which are less surely assigned, HSE06 gave a value for 7, and was 0.54 eV off on average (8% of the insulator's calculated gap), mostly too low. That missed our marks, but beat predicting no change between like cases. Against 36 measured valence offsets at insulators, HSE06 was 0.73 eV off on average (36% of their size), mostly too low. That missed our marks, but beat predicting no change between like cases. HSE06's isotropic hyperfine couplings were a median of 22% from 9 measured ones. That missed our marks, but beat predicting no change between like cases."], "members": [{"member": "0.6 Å into the Si from interface 4, the lower (110) face of Si under SiO₂ (at Si6, which was bonded to three Si and one O)", "note": "In HSE06 these two charges are never the lowest together. In HSE06's charge 0 and −2 a neighbouring Si has moved into the vacant site and left its own, which makes another defect. So a level between such a charge and another joins two different defects. In HSE06 these atoms have left their sites in the clean stack, by up to 2.6 Å: in charge +2 and +1, O114 and Si141; in charge 0, O168; in charge −1 and −2, O114. The energies and levels of such a charge include that rearrangement. A cell of twice the area moves HSE06's energy of charge +2 by +0.16 eV and −2 by -0.16 eV, so the values aren't converged to better than that.", "HSE06": 1.14, "HISS": 1.54, "TASK": 1.24, "r²SCAN": 0.92}, {"member": "2.7 Å into the Si from interface 4, the lower (110) face of Si under SiO₂ (at Si13, which was bonded to four Si)", "note": "In r²SCAN charge +2 lies 0.45 eV lower, by its relaxation alone, once the defect has moved to a site nearby, which isn't counted here. In r²SCAN charge +1 lies 0.50 eV lower, by its relaxation alone, once the defect has moved to a site nearby, which isn't counted here. In r²SCAN charge 0 lies 0.52 eV lower, by its relaxation alone, once the defect has moved to a site nearby, which isn't counted here. In charge +1 the atoms ended in different forms in HSE06 and r²SCAN, so part of their difference is one of structure. A cell of twice the area moves HSE06's energy of charge +2 by +0.20 eV, so the values aren't converged to better than that.", "HSE06": 1.11, "HISS": 1.53, "TASK": 1.04, "r²SCAN": 0.88}, {"member": "4.4 Å into the Si from interface 4, the lower (110) face of Si under SiO₂ (at Si27, which was bonded to four Si)", "note": "In r²SCAN charge 0 lies 0.17 eV lower, by its relaxation alone, once the defect has moved to a site nearby, which isn't counted here.", "HSE06": 1.06, "HISS": 1.5, "TASK": 0.85, "r²SCAN": 0.83}, {"member": "6.5 Å into the Si from interface 4, the lower (110) face of Si under SiO₂ (at Si37, which was bonded to four Si)", "note": "In r²SCAN charge +2 lies 0.32 eV lower, by its relaxation alone, once the defect has moved to a site nearby, which isn't counted here. In r²SCAN charge +1 lies 0.39 eV lower, by its relaxation alone, once the defect has moved to a site nearby, which isn't counted here. In r²SCAN charge −1 lies 0.81 eV lower, by its relaxation alone, once the defect has moved to a site nearby, which isn't counted here. In r²SCAN charge −2 lies 0.62 eV lower, by its relaxation alone, once the defect has moved to a site nearby, which isn't counted here.", "HSE06": 0.88, "HISS": 1.25, "TASK": 0.83, "r²SCAN": 0.69}], "agreement": {"margin": 0.05, "HISS against HSE06": {"on_each_member's_sign": {"agree": 4, "disagree": 0}, "on_each_pair's_order": {"agree": 3, "disagree": 0, "too_close_to_tell": 3}, "mean_difference": 0.407, "mean_absolute_difference_as_percent_of_the_mean_size": 38.9, "mean_absolute_difference_in_changes_between_members_as_percent_of_their_mean_size": 27.7}, "TASK against HSE06": {"on_each_member's_sign": {"agree": 4, "disagree": 0}, "on_each_pair's_order": {"agree": 3, "disagree": 0, "too_close_to_tell": 3}, "mean_difference": -0.0575, "mean_absolute_difference_as_percent_of_the_mean_size": 10.3, "mean_absolute_difference_in_changes_between_members_as_percent_of_their_mean_size": 114.5}, "r²SCAN against HSE06": {"on_each_member's_sign": {"agree": 4, "disagree": 0}, "on_each_pair's_order": {"agree": 4, "disagree": 0, "too_close_to_tell": 2}, "mean_difference": -0.218, "mean_absolute_difference_as_percent_of_the_mean_size": 20.8, "mean_absolute_difference_in_changes_between_members_as_percent_of_their_mean_size": 15.7}}}, {"quantity": "the formation energy of charge +2, in eV, with atoms exchanged with their elements and the Fermi level at the valence edge of Si", "methods_and_checks": ["Plane-wave PAW DFT, with waves that fade out about a cutoff of 510 eV and end at 561, the one k-point (¼, ¼, ¼) and 0.01 eV of Gaussian smearing. The meta-GGA r²SCAN and the screened hybrid HSE06 each relaxed all the atoms, at a fixed lattice. Each cell is a periodic stack of 200 to 350 atoms or so, and a charge's images are corrected for in a model of layered dielectrics. Each charge has the lowest form that a search found near that site with the charge kept at the defect. Where a level lies outside the stack's gap, one of its charges is only metastable, and may lie several eV over a form that gives its carrier to the bands. A layer's band edges are calculated apart, in the same functional on a k-mesh, and lined up by the potential at its inner atoms. They are the bulk material's, and lack a thin layer's confinement, though a monolayer's are those of the lone sheet. A crystal's have r²SCAN's shift from spin–orbit coupling, which nothing else has, and a glass's lie in the tails of its bands. Against 10 measured levels of dangling bonds at Si and SiC under SiO₂, HSE06 was 0.58 eV off on average (28% of the gap). That failed our check, as it did no better between like cases than predicting no change. On Si its +1/0 levels were on average 0.31 eV too low (28%), and its 0/−1 levels 0.13 eV too high (12%). On SiC those of a C adatom over a second-layer C, which may not be the measured centre, were 2.01 eV too high (62%). Against 46 measured levels of main-group defects in bulk crystals, placed in the middle of such stacks' channels, HSE06 gave a value for 43, and was 0.13 eV off on average (7% of the gap). That missed our marks, but beat predicting no change between like cases. Against 24 measured levels of transition metals placed likewise, HSE06 was 0.18 eV off on average (13% of the gap). That passed our check. Against 9 measured levels in insulators, which are less surely assigned, HSE06 gave a value for 7, and was 0.54 eV off on average (8% of the insulator's calculated gap), mostly too low. That missed our marks, but beat predicting no change between like cases. Against 36 measured valence offsets at insulators, HSE06 was 0.73 eV off on average (36% of their size), mostly too low. That missed our marks, but beat predicting no change between like cases. HSE06's isotropic hyperfine couplings were a median of 22% from 9 measured ones. That missed our marks, but beat predicting no change between like cases."], "members": [{"member": "0.6 Å into the Si from interface 4, the lower (110) face of Si under SiO₂ (at Si6, which was bonded to three Si and one O)", "note": "In HSE06's charge 0 and −2 a neighbouring Si has moved into the vacant site and left its own, which makes another defect. So a level between such a charge and another joins two different defects. In HSE06 these atoms have left their sites in the clean stack, by up to 2.6 Å: in charge +2 and +1, O114 and Si141; in charge 0, O168; in charge −1 and −2, O114. The energies and levels of such a charge include that rearrangement. A cell of twice the area moves HSE06's energy of charge +2 by +0.16 eV and −2 by -0.16 eV, so the values aren't converged to better than that.", "HSE06": 2.81, "HISS": 2.75, "r²SCAN": 3.25}, {"member": "2.7 Å into the Si from interface 4, the lower (110) face of Si under SiO₂ (at Si13, which was bonded to four Si)", "note": "In r²SCAN charge +2 lies 0.45 eV lower, by its relaxation alone, once the defect has moved to a site nearby, which isn't counted here. In r²SCAN charge +1 lies 0.50 eV lower, by its relaxation alone, once the defect has moved to a site nearby, which isn't counted here. In r²SCAN charge 0 lies 0.52 eV lower, by its relaxation alone, once the defect has moved to a site nearby, which isn't counted here. In charge +1 the atoms ended in different forms in HSE06 and r²SCAN, so part of their difference is one of structure. A cell of twice the area moves HSE06's energy of charge +2 by +0.20 eV, so the values aren't converged to better than that.", "HSE06": 3.14, "HISS": 3.22, "r²SCAN": 3.48}, {"member": "4.4 Å into the Si from interface 4, the lower (110) face of Si under SiO₂ (at Si27, which was bonded to four Si)", "note": "In r²SCAN charge 0 lies 0.17 eV lower, by its relaxation alone, once the defect has moved to a site nearby, which isn't counted here.", "HSE06": 4.21, "HISS": 4.32}, {"member": "6.5 Å into the Si from interface 4, the lower (110) face of Si under SiO₂ (at Si37, which was bonded to four Si)", "note": "In r²SCAN charge +2 lies 0.32 eV lower, by its relaxation alone, once the defect has moved to a site nearby, which isn't counted here. In r²SCAN charge +1 lies 0.39 eV lower, by its relaxation alone, once the defect has moved to a site nearby, which isn't counted here. In r²SCAN charge −1 lies 0.81 eV lower, by its relaxation alone, once the defect has moved to a site nearby, which isn't counted here. In r²SCAN charge −2 lies 0.62 eV lower, by its relaxation alone, once the defect has moved to a site nearby, which isn't counted here.", "HSE06": 4.18, "HISS": 4.31, "r²SCAN": 4.32}], "agreement": {"margin": 0.05, "all methods": {"on_each_member's_sign": {"agree": 4, "disagree": 0}, "on_each_pair's_order": {"agree": 5, "disagree": 0, "too_close_to_tell": 1}}, "HISS against HSE06": {"on_each_member's_sign": {"agree": 4, "disagree": 0}, "on_each_pair's_order": {"agree": 5, "disagree": 0, "too_close_to_tell": 1}, "mean_difference": 0.065, "mean_absolute_difference_as_percent_of_the_mean_size": 2.6, "mean_absolute_difference_in_changes_between_members_as_percent_of_their_mean_size": 11.5}, "r²SCAN against HSE06": {"on_each_member's_sign": {"agree": 3, "disagree": 0}, "on_each_pair's_order": {"agree": 3, "disagree": 0}, "mean_difference": 0.307, "mean_absolute_difference_as_percent_of_the_mean_size": 9.1, "mean_absolute_difference_in_changes_between_members_as_percent_of_their_mean_size": 21.9}}}, {"quantity": "the formation energy of charge +1, in eV, with atoms exchanged with their elements and the Fermi level at the valence edge of Si", "methods_and_checks": ["Plane-wave PAW DFT, with waves that fade out about a cutoff of 510 eV and end at 561, the one k-point (¼, ¼, ¼) and 0.01 eV of Gaussian smearing. The meta-GGA r²SCAN and the screened hybrid HSE06 each relaxed all the atoms, at a fixed lattice. Each cell is a periodic stack of 200 to 350 atoms or so, and a charge's images are corrected for in a model of layered dielectrics. Each charge has the lowest form that a search found near that site with the charge kept at the defect. Where a level lies outside the stack's gap, one of its charges is only metastable, and may lie several eV over a form that gives its carrier to the bands. A layer's band edges are calculated apart, in the same functional on a k-mesh, and lined up by the potential at its inner atoms. They are the bulk material's, and lack a thin layer's confinement, though a monolayer's are those of the lone sheet. A crystal's have r²SCAN's shift from spin–orbit coupling, which nothing else has, and a glass's lie in the tails of its bands. Against 10 measured levels of dangling bonds at Si and SiC under SiO₂, HSE06 was 0.58 eV off on average (28% of the gap). That failed our check, as it did no better between like cases than predicting no change. On Si its +1/0 levels were on average 0.31 eV too low (28%), and its 0/−1 levels 0.13 eV too high (12%). On SiC those of a C adatom over a second-layer C, which may not be the measured centre, were 2.01 eV too high (62%). Against 46 measured levels of main-group defects in bulk crystals, placed in the middle of such stacks' channels, HSE06 gave a value for 43, and was 0.13 eV off on average (7% of the gap). That missed our marks, but beat predicting no change between like cases. Against 24 measured levels of transition metals placed likewise, HSE06 was 0.18 eV off on average (13% of the gap). That passed our check. Against 9 measured levels in insulators, which are less surely assigned, HSE06 gave a value for 7, and was 0.54 eV off on average (8% of the insulator's calculated gap), mostly too low. That missed our marks, but beat predicting no change between like cases. Against 36 measured valence offsets at insulators, HSE06 was 0.73 eV off on average (36% of their size), mostly too low. That missed our marks, but beat predicting no change between like cases. HSE06's isotropic hyperfine couplings were a median of 22% from 9 measured ones. That missed our marks, but beat predicting no change between like cases."], "members": [{"member": "0.6 Å into the Si from interface 4, the lower (110) face of Si under SiO₂ (at Si6, which was bonded to three Si and one O)", "note": "In HSE06's charge 0 and −2 a neighbouring Si has moved into the vacant site and left its own, which makes another defect. So a level between such a charge and another joins two different defects. In HSE06 these atoms have left their sites in the clean stack, by up to 2.6 Å: in charge +2 and +1, O114 and Si141; in charge 0, O168; in charge −1 and −2, O114. The energies and levels of such a charge include that rearrangement. A cell of twice the area moves HSE06's energy of charge +2 by +0.16 eV and −2 by -0.16 eV, so the values aren't converged to better than that.", "HSE06": 3.12, "HISS": 3.17, "r²SCAN": 3.29}, {"member": "2.7 Å into the Si from interface 4, the lower (110) face of Si under SiO₂ (at Si13, which was bonded to four Si)", "note": "In r²SCAN charge +2 lies 0.45 eV lower, by its relaxation alone, once the defect has moved to a site nearby, which isn't counted here. In r²SCAN charge +1 lies 0.50 eV lower, by its relaxation alone, once the defect has moved to a site nearby, which isn't counted here. In r²SCAN charge 0 lies 0.52 eV lower, by its relaxation alone, once the defect has moved to a site nearby, which isn't counted here. In charge +1 the atoms ended in different forms in HSE06 and r²SCAN, so part of their difference is one of structure. A cell of twice the area moves HSE06's energy of charge +2 by +0.20 eV, so the values aren't converged to better than that.", "HSE06": 3.07, "HISS": 3.23, "r²SCAN": 3.19}, {"member": "4.4 Å into the Si from interface 4, the lower (110) face of Si under SiO₂ (at Si27, which was bonded to four Si)", "note": "In r²SCAN charge 0 lies 0.17 eV lower, by its relaxation alone, once the defect has moved to a site nearby, which isn't counted here.", "HSE06": 3.83, "HISS": 3.99, "r²SCAN": 3.82}, {"member": "6.5 Å into the Si from interface 4, the lower (110) face of Si under SiO₂ (at Si37, which was bonded to four Si)", "note": "In r²SCAN charge +2 lies 0.32 eV lower, by its relaxation alone, once the defect has moved to a site nearby, which isn't counted here. In r²SCAN charge +1 lies 0.39 eV lower, by its relaxation alone, once the defect has moved to a site nearby, which isn't counted here. In r²SCAN charge −1 lies 0.81 eV lower, by its relaxation alone, once the defect has moved to a site nearby, which isn't counted here. In r²SCAN charge −2 lies 0.62 eV lower, by its relaxation alone, once the defect has moved to a site nearby, which isn't counted here.", "HSE06": 4.01, "HISS": 4.23, "r²SCAN": 4.01}], "agreement": {"margin": 0.05, "all methods": {"on_each_member's_sign": {"agree": 4, "disagree": 0}, "on_each_pair's_order": {"agree": 5, "disagree": 1}}, "HISS against HSE06": {"on_each_member's_sign": {"agree": 4, "disagree": 0}, "on_each_pair's_order": {"agree": 5, "disagree": 0, "too_close_to_tell": 1}, "mean_difference": 0.148, "mean_absolute_difference_as_percent_of_the_mean_size": 4.2, "mean_absolute_difference_in_changes_between_members_as_percent_of_their_mean_size": 14.4}, "r²SCAN against HSE06": {"on_each_member's_sign": {"agree": 4, "disagree": 0}, "on_each_pair's_order": {"agree": 5, "disagree": 0, "too_close_to_tell": 1}, "mean_difference": 0.07, "mean_absolute_difference_as_percent_of_the_mean_size": 2.1, "mean_absolute_difference_in_changes_between_members_as_percent_of_their_mean_size": 18.7}}}, {"quantity": "the formation energy of charge 0, in eV, with atoms exchanged with their elements", "methods_and_checks": ["Plane-wave PAW DFT, with waves that fade out about a cutoff of 510 eV and end at 561, the one k-point (¼, ¼, ¼) and 0.01 eV of Gaussian smearing. The meta-GGA r²SCAN and the screened hybrid HSE06 each relaxed all the atoms, at a fixed lattice. Each cell is a periodic stack of 200 to 350 atoms or so, and a charge's images are corrected for in a model of layered dielectrics. Each charge has the lowest form that a search found near that site with the charge kept at the defect. Where a level lies outside the stack's gap, one of its charges is only metastable, and may lie several eV over a form that gives its carrier to the bands. A layer's band edges are calculated apart, in the same functional on a k-mesh, and lined up by the potential at its inner atoms. They are the bulk material's, and lack a thin layer's confinement, though a monolayer's are those of the lone sheet. A crystal's have r²SCAN's shift from spin–orbit coupling, which nothing else has, and a glass's lie in the tails of its bands. Against 10 measured levels of dangling bonds at Si and SiC under SiO₂, HSE06 was 0.58 eV off on average (28% of the gap). That failed our check, as it did no better between like cases than predicting no change. On Si its +1/0 levels were on average 0.31 eV too low (28%), and its 0/−1 levels 0.13 eV too high (12%). On SiC those of a C adatom over a second-layer C, which may not be the measured centre, were 2.01 eV too high (62%). Against 46 measured levels of main-group defects in bulk crystals, placed in the middle of such stacks' channels, HSE06 gave a value for 43, and was 0.13 eV off on average (7% of the gap). That missed our marks, but beat predicting no change between like cases. Against 24 measured levels of transition metals placed likewise, HSE06 was 0.18 eV off on average (13% of the gap). That passed our check. Against 9 measured levels in insulators, which are less surely assigned, HSE06 gave a value for 7, and was 0.54 eV off on average (8% of the insulator's calculated gap), mostly too low. That missed our marks, but beat predicting no change between like cases. Against 36 measured valence offsets at insulators, HSE06 was 0.73 eV off on average (36% of their size), mostly too low. That missed our marks, but beat predicting no change between like cases. HSE06's isotropic hyperfine couplings were a median of 22% from 9 measured ones. That missed our marks, but beat predicting no change between like cases."], "members": [{"member": "0.6 Å into the Si from interface 4, the lower (110) face of Si under SiO₂ (at Si6, which was bonded to three Si and one O)", "note": "In HSE06's charge 0 and −2 a neighbouring Si has moved into the vacant site and left its own, which makes another defect. So a level between such a charge and another joins two different defects. In HSE06 these atoms have left their sites in the clean stack, by up to 2.6 Å: in charge +2 and +1, O114 and Si141; in charge 0, O168; in charge −1 and −2, O114. The energies and levels of such a charge include that rearrangement. A cell of twice the area moves HSE06's energy of charge +2 by +0.16 eV and −2 by -0.16 eV, so the values aren't converged to better than that.", "HSE06": 2.62, "HISS": 2.89, "r²SCAN": 2.68}, {"member": "2.7 Å into the Si from interface 4, the lower (110) face of Si under SiO₂ (at Si13, which was bonded to four Si)", "note": "In r²SCAN charge +2 lies 0.45 eV lower, by its relaxation alone, once the defect has moved to a site nearby, which isn't counted here. In r²SCAN charge +1 lies 0.50 eV lower, by its relaxation alone, once the defect has moved to a site nearby, which isn't counted here. In r²SCAN charge 0 lies 0.52 eV lower, by its relaxation alone, once the defect has moved to a site nearby, which isn't counted here. In charge +1 the atoms ended in different forms in HSE06 and r²SCAN, so part of their difference is one of structure. A cell of twice the area moves HSE06's energy of charge +2 by +0.20 eV, so the values aren't converged to better than that.", "HSE06": 3.2, "HISS": 3.63, "r²SCAN": 3.08}, {"member": "4.4 Å into the Si from interface 4, the lower (110) face of Si under SiO₂ (at Si27, which was bonded to four Si)", "note": "In r²SCAN charge 0 lies 0.17 eV lower, by its relaxation alone, once the defect has moved to a site nearby, which isn't counted here.", "HSE06": 3.92, "HISS": 4.19, "r²SCAN": 3.74}, {"member": "6.5 Å into the Si from interface 4, the lower (110) face of Si under SiO₂ (at Si37, which was bonded to four Si)", "note": "In r²SCAN charge +2 lies 0.32 eV lower, by its relaxation alone, once the defect has moved to a site nearby, which isn't counted here. In r²SCAN charge +1 lies 0.39 eV lower, by its relaxation alone, once the defect has moved to a site nearby, which isn't counted here. In r²SCAN charge −1 lies 0.81 eV lower, by its relaxation alone, once the defect has moved to a site nearby, which isn't counted here. In r²SCAN charge −2 lies 0.62 eV lower, by its relaxation alone, once the defect has moved to a site nearby, which isn't counted here.", "HSE06": 4.06, "HISS": 4.6, "r²SCAN": 3.95}], "agreement": {"margin": 0.05, "all methods": {"on_each_member's_sign": {"agree": 4, "disagree": 0}, "on_each_pair's_order": {"agree": 6, "disagree": 0}}, "HISS against HSE06": {"on_each_member's_sign": {"agree": 4, "disagree": 0}, "on_each_pair's_order": {"agree": 6, "disagree": 0}, "mean_difference": 0.378, "mean_absolute_difference_as_percent_of_the_mean_size": 10.9, "mean_absolute_difference_in_changes_between_members_as_percent_of_their_mean_size": 19.2}, "r²SCAN against HSE06": {"on_each_member's_sign": {"agree": 4, "disagree": 0}, "on_each_pair's_order": {"agree": 6, "disagree": 0}, "mean_difference": -0.0875, "mean_absolute_difference_as_percent_of_the_mean_size": 3.4, "mean_absolute_difference_in_changes_between_members_as_percent_of_their_mean_size": 14.5}}}, {"quantity": "the formation energy of charge −1, in eV, with atoms exchanged with their elements and the Fermi level at the valence edge of Si", "methods_and_checks": ["Plane-wave PAW DFT, with waves that fade out about a cutoff of 510 eV and end at 561, the one k-point (¼, ¼, ¼) and 0.01 eV of Gaussian smearing. The meta-GGA r²SCAN and the screened hybrid HSE06 each relaxed all the atoms, at a fixed lattice. Each cell is a periodic stack of 200 to 350 atoms or so, and a charge's images are corrected for in a model of layered dielectrics. Each charge has the lowest form that a search found near that site with the charge kept at the defect. Where a level lies outside the stack's gap, one of its charges is only metastable, and may lie several eV over a form that gives its carrier to the bands. A layer's band edges are calculated apart, in the same functional on a k-mesh, and lined up by the potential at its inner atoms. They are the bulk material's, and lack a thin layer's confinement, though a monolayer's are those of the lone sheet. A crystal's have r²SCAN's shift from spin–orbit coupling, which nothing else has, and a glass's lie in the tails of its bands. Against 10 measured levels of dangling bonds at Si and SiC under SiO₂, HSE06 was 0.58 eV off on average (28% of the gap). That failed our check, as it did no better between like cases than predicting no change. On Si its +1/0 levels were on average 0.31 eV too low (28%), and its 0/−1 levels 0.13 eV too high (12%). On SiC those of a C adatom over a second-layer C, which may not be the measured centre, were 2.01 eV too high (62%). Against 46 measured levels of main-group defects in bulk crystals, placed in the middle of such stacks' channels, HSE06 gave a value for 43, and was 0.13 eV off on average (7% of the gap). That missed our marks, but beat predicting no change between like cases. Against 24 measured levels of transition metals placed likewise, HSE06 was 0.18 eV off on average (13% of the gap). That passed our check. Against 9 measured levels in insulators, which are less surely assigned, HSE06 gave a value for 7, and was 0.54 eV off on average (8% of the insulator's calculated gap), mostly too low. That missed our marks, but beat predicting no change between like cases. Against 36 measured valence offsets at insulators, HSE06 was 0.73 eV off on average (36% of their size), mostly too low. That missed our marks, but beat predicting no change between like cases. HSE06's isotropic hyperfine couplings were a median of 22% from 9 measured ones. That missed our marks, but beat predicting no change between like cases."], "members": [{"member": "0.6 Å into the Si from interface 4, the lower (110) face of Si under SiO₂ (at Si6, which was bonded to three Si and one O)", "note": "In HSE06's charge 0 and −2 a neighbouring Si has moved into the vacant site and left its own, which makes another defect. So a level between such a charge and another joins two different defects. In HSE06 these atoms have left their sites in the clean stack, by up to 2.6 Å: in charge +2 and +1, O114 and Si141; in charge 0, O168; in charge −1 and −2, O114. The energies and levels of such a charge include that rearrangement. A cell of twice the area moves HSE06's energy of charge +2 by +0.16 eV and −2 by -0.16 eV, so the values aren't converged to better than that.", "HSE06": 4.5, "HISS": 5.08, "r²SCAN": 4.11}, {"member": "2.7 Å into the Si from interface 4, the lower (110) face of Si under SiO₂ (at Si13, which was bonded to four Si)", "note": "In r²SCAN charge +2 lies 0.45 eV lower, by its relaxation alone, once the defect has moved to a site nearby, which isn't counted here. In r²SCAN charge +1 lies 0.50 eV lower, by its relaxation alone, once the defect has moved to a site nearby, which isn't counted here. In r²SCAN charge 0 lies 0.52 eV lower, by its relaxation alone, once the defect has moved to a site nearby, which isn't counted here. In charge +1 the atoms ended in different forms in HSE06 and r²SCAN, so part of their difference is one of structure. A cell of twice the area moves HSE06's energy of charge +2 by +0.20 eV, so the values aren't converged to better than that.", "HSE06": 3.88, "HISS": 4.57, "r²SCAN": 3.55}, {"member": "4.4 Å into the Si from interface 4, the lower (110) face of Si under SiO₂ (at Si27, which was bonded to four Si)", "note": "In r²SCAN charge 0 lies 0.17 eV lower, by its relaxation alone, once the defect has moved to a site nearby, which isn't counted here.", "HSE06": 4.63, "HISS": 5.26, "r²SCAN": 4.24}, {"member": "6.5 Å into the Si from interface 4, the lower (110) face of Si under SiO₂ (at Si37, which was bonded to four Si)", "note": "In r²SCAN charge +2 lies 0.32 eV lower, by its relaxation alone, once the defect has moved to a site nearby, which isn't counted here. In r²SCAN charge +1 lies 0.39 eV lower, by its relaxation alone, once the defect has moved to a site nearby, which isn't counted here. In r²SCAN charge −1 lies 0.81 eV lower, by its relaxation alone, once the defect has moved to a site nearby, which isn't counted here. In r²SCAN charge −2 lies 0.62 eV lower, by its relaxation alone, once the defect has moved to a site nearby, which isn't counted here.", "HSE06": 4.77, "HISS": 5.51, "r²SCAN": 4.4}], "agreement": {"margin": 0.05, "all methods": {"on_each_member's_sign": {"agree": 4, "disagree": 0}, "on_each_pair's_order": {"agree": 6, "disagree": 0}}, "HISS against HSE06": {"on_each_member's_sign": {"agree": 4, "disagree": 0}, "on_each_pair's_order": {"agree": 6, "disagree": 0}, "mean_difference": 0.66, "mean_absolute_difference_as_percent_of_the_mean_size": 14.8, "mean_absolute_difference_in_changes_between_members_as_percent_of_their_mean_size": 19.3}, "r²SCAN against HSE06": {"on_each_member's_sign": {"agree": 4, "disagree": 0}, "on_each_pair's_order": {"agree": 6, "disagree": 0}, "mean_difference": -0.37, "mean_absolute_difference_as_percent_of_the_mean_size": 8.3, "mean_absolute_difference_in_changes_between_members_as_percent_of_their_mean_size": 7.1}}}, {"quantity": "the formation energy of charge −2, in eV, with atoms exchanged with their elements and the Fermi level at the valence edge of Si", "methods_and_checks": ["Plane-wave PAW DFT, with waves that fade out about a cutoff of 510 eV and end at 561, the one k-point (¼, ¼, ¼) and 0.01 eV of Gaussian smearing. The meta-GGA r²SCAN and the screened hybrid HSE06 each relaxed all the atoms, at a fixed lattice. Each cell is a periodic stack of 200 to 350 atoms or so, and a charge's images are corrected for in a model of layered dielectrics. Each charge has the lowest form that a search found near that site with the charge kept at the defect. Where a level lies outside the stack's gap, one of its charges is only metastable, and may lie several eV over a form that gives its carrier to the bands. A layer's band edges are calculated apart, in the same functional on a k-mesh, and lined up by the potential at its inner atoms. They are the bulk material's, and lack a thin layer's confinement, though a monolayer's are those of the lone sheet. A crystal's have r²SCAN's shift from spin–orbit coupling, which nothing else has, and a glass's lie in the tails of its bands. Against 10 measured levels of dangling bonds at Si and SiC under SiO₂, HSE06 was 0.58 eV off on average (28% of the gap). That failed our check, as it did no better between like cases than predicting no change. On Si its +1/0 levels were on average 0.31 eV too low (28%), and its 0/−1 levels 0.13 eV too high (12%). On SiC those of a C adatom over a second-layer C, which may not be the measured centre, were 2.01 eV too high (62%). Against 46 measured levels of main-group defects in bulk crystals, placed in the middle of such stacks' channels, HSE06 gave a value for 43, and was 0.13 eV off on average (7% of the gap). That missed our marks, but beat predicting no change between like cases. Against 24 measured levels of transition metals placed likewise, HSE06 was 0.18 eV off on average (13% of the gap). That passed our check. Against 9 measured levels in insulators, which are less surely assigned, HSE06 gave a value for 7, and was 0.54 eV off on average (8% of the insulator's calculated gap), mostly too low. That missed our marks, but beat predicting no change between like cases. Against 36 measured valence offsets at insulators, HSE06 was 0.73 eV off on average (36% of their size), mostly too low. That missed our marks, but beat predicting no change between like cases. HSE06's isotropic hyperfine couplings were a median of 22% from 9 measured ones. That missed our marks, but beat predicting no change between like cases."], "members": [{"member": "0.6 Å into the Si from interface 4, the lower (110) face of Si under SiO₂ (at Si6, which was bonded to three Si and one O)", "note": "In HSE06's charge 0 and −2 a neighbouring Si has moved into the vacant site and left its own, which makes another defect. So a level between such a charge and another joins two different defects. In HSE06 these atoms have left their sites in the clean stack, by up to 2.6 Å: in charge +2 and +1, O114 and Si141; in charge 0, O168; in charge −1 and −2, O114. The energies and levels of such a charge include that rearrangement. A cell of twice the area moves HSE06's energy of charge +2 by +0.16 eV and −2 by -0.16 eV, so the values aren't converged to better than that.", "HSE06": 5.63, "HISS": 6.62, "r²SCAN": 5.02}, {"member": "2.7 Å into the Si from interface 4, the lower (110) face of Si under SiO₂ (at Si13, which was bonded to four Si)", "note": "In r²SCAN charge +2 lies 0.45 eV lower, by its relaxation alone, once the defect has moved to a site nearby, which isn't counted here. In r²SCAN charge +1 lies 0.50 eV lower, by its relaxation alone, once the defect has moved to a site nearby, which isn't counted here. In r²SCAN charge 0 lies 0.52 eV lower, by its relaxation alone, once the defect has moved to a site nearby, which isn't counted here. In charge +1 the atoms ended in different forms in HSE06 and r²SCAN, so part of their difference is one of structure. A cell of twice the area moves HSE06's energy of charge +2 by +0.20 eV, so the values aren't converged to better than that.", "HSE06": 4.99, "HISS": 6.1, "r²SCAN": 4.44}, {"member": "4.4 Å into the Si from interface 4, the lower (110) face of Si under SiO₂ (at Si27, which was bonded to four Si)", "note": "In r²SCAN charge 0 lies 0.17 eV lower, by its relaxation alone, once the defect has moved to a site nearby, which isn't counted here.", "HSE06": 5.69, "HISS": 6.77, "r²SCAN": 5.07}, {"member": "6.5 Å into the Si from interface 4, the lower (110) face of Si under SiO₂ (at Si37, which was bonded to four Si)", "note": "In r²SCAN charge +2 lies 0.32 eV lower, by its relaxation alone, once the defect has moved to a site nearby, which isn't counted here. In r²SCAN charge +1 lies 0.39 eV lower, by its relaxation alone, once the defect has moved to a site nearby, which isn't counted here. In r²SCAN charge −1 lies 0.81 eV lower, by its relaxation alone, once the defect has moved to a site nearby, which isn't counted here. In r²SCAN charge −2 lies 0.62 eV lower, by its relaxation alone, once the defect has moved to a site nearby, which isn't counted here.", "HSE06": 5.65, "HISS": 6.76, "r²SCAN": 5.08}], "agreement": {"margin": 0.05, "all methods": {"on_each_member's_sign": {"agree": 4, "disagree": 0}, "on_each_pair's_order": {"agree": 3, "disagree": 0, "too_close_to_tell": 3}}, "HISS against HSE06": {"on_each_member's_sign": {"agree": 4, "disagree": 0}, "on_each_pair's_order": {"agree": 4, "disagree": 0, "too_close_to_tell": 2}, "mean_difference": 1.07, "mean_absolute_difference_as_percent_of_the_mean_size": 19.5, "mean_absolute_difference_in_changes_between_members_as_percent_of_their_mean_size": 18.4}, "r²SCAN against HSE06": {"on_each_member's_sign": {"agree": 4, "disagree": 0}, "on_each_pair's_order": {"agree": 3, "disagree": 0, "too_close_to_tell": 3}, "mean_difference": -0.588, "mean_absolute_difference_as_percent_of_the_mean_size": 10.7, "mean_absolute_difference_in_changes_between_members_as_percent_of_their_mean_size": 11.8}}}]}